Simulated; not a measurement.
{"formula": "Sr4RhTaO8", "space_group": "Cmmm", "property": "refractive index and optical absorption", "method": {"name": "r²SCAN by independent particles, moved to HSE06's gap, without excitons, local fields, phonons or spin–orbit coupling", "program": "dft", "known_error": "In our tests on 54 crystals with direct gaps over 1.2 eV, it missed the refractive index measured below the gap by 3% on average, while Abbe numbers were about a quarter too high, and absorption near the edge was often only half the measured."}, "notes": ["If this gap lies between the filled and the empty d levels of Rh, excitations within that shell can absorb light far below it.", "The onsets share the error of HSE06's gap. In our tests on 13 compounds of Ru, Rh or Os without moments, to which it gave under 2.3 eV, HSE06's gap was always wider than the measured one, by 0.35 eV on average.", "Coordinates of k are in the reciprocal axes of the conventional cell.", "The remaining notes are on the crystal's structure and ground state.", "In our tests on compounds of Rh, Ir, Pd, Pt or Au with oxygen or a halogen, the gap in r²SCAN was typically 30 to 50% narrower than HSE06's, which may itself be too wide."], "structure": {"cell": {"a": 5.574, "b": 12.697, "c": 5.568}, "sites": [["Sr", "4i", 0, 0.3524, 0], ["Sr", "4j", 0, 0.1453, 0.5], ["Rh", "2a", 0, 0, 0], ["Ta", "2c", 0.5, 0, 0.5], ["O", "4i", 0, 0.1642, 0], ["O", "4j", 0, 0.34, 0.5], ["O", "8o", 0.2529, 0, 0.2539]], "relaxed_in": "r²SCAN", "starting_structure": "a guess, made by putting other elements into another crystal's structure, and relaxing or resizing it with learned potentials"}, "values": {"refractive_index_at_long_wavelengths": 2.04, "electronic_permittivity": 4.17, "refractive_index_at_589_nm": 2.09, "refractive_index_at_589_nm_by_polarisation": {"along a": 2.09, "along b": 2.08, "along c": 2.09}, "birefringence_at_long_wavelengths": 0.007, "birefringence_at_589_nm": 0.011, "abbe_number": 30, "onset_of_direct_absorption_at_1_per_μm_eV": 4.45, "onset_above_band_gap_eV": 0.94, "onset_of_direct_absorption_at_10_per_μm_eV": 4.96, "direct_absorption_at_589_nm_per_μm": 0, "efficiency_of_an_ideal_solar_cell_0.5_μm_thick_by_direct_absorption_percent": 0.0}, "ground_state": {"method": "r²SCAN", "program": "dft", "energy_above_hull_meV_per_atom": 0, "magnetic_order": "none"}, "notes_on_the_results": {"notes": ["Every transition is moved up by 1.52 eV, which makes the least direct gap 3.52 eV, as in HSE06. That is also its band gap, to within 0.02 eV.", "The transition across r²SCAN's least direct gap, at the zone-boundary point k = (0, 1, 0), is forbidden or nearly so: its Kane energy 2|p|²/m is under 0.01 eV. The first transition at that point whose mean Kane energy is 1 eV or more lies 2.56 eV higher.", "Direct absorption that is under 1 per μm, but can still matter in a thick piece, begins at the least direct gap of 3.52 eV.", "The polarisations' onsets lie close together: their spread, from where one reaches 1 per μm to where all do, is 0.08 eV.", "Up to 11 eV, the mean ε₂, smoothed, has peaks of 2.1 at 5.1 eV, 2.7 at 5.6 eV, 5.1 at 6.7 eV and 5.6 at 8.0 eV."]}, "run_times": {"this_property": ["HSE06 single point with band energies (14 atoms, 48 k-points, bands at 5 k-points): 23 s on 16 vCPUs (AMD EPYC).", "r²SCAN single point with independent-particle optics, 2 runs (14 atoms, 96 k-points): 13 s (1 k-point for the optics, 51 empty bands) and 5.2 min (73 empty bands) on 4 vCPUs (AMD EPYC).", "Together these used 28 vCPU-minutes."]}}